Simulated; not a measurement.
{"material": "In on CdS(0001)", "family": "semiconductors under one contact", "design": {"semiconductor": "CdS", "face": "(0001)", "contact": "In"}, "name": "In on CdS(0001)", "semiconductor": "CdS", "semiconductor_face": "(0001)", "contact": "In", "contact_structure": "body-centred tetragonal", "contact_space_group": "I4/mmm", "spin": "none, so any magnetic order is left out", "terminating_element": null, "segregated_element": null, "method": "Periodic cells of alternating semiconductor and contact, each with two interfaces and its own orientation of the contact, which takes the strain. The learned potential PET-MAD chose each cell's endings and arrangement. Our DFT code then relaxed all but the semiconductor's middle in r²SCAN (PAW, 480 eV). A barrier joins r²SCAN's Fermi level to the bulk's HSE06 band edges through the electrostatic potential in that middle, with spin–orbit coupling in the valence edge. It is the named face's, and the interface energy is the mean of that face's and the opposite one's. The interface energy is against the bulk semiconductor and the strained contact, whose strain energy is the learned potential's, at the chemical potentials given, which are in the middle of any range that is left free, and against the pure element for any added atoms. That with no reservoir has each cell at the potentials that favour it least, of those that the two crystals allow. A relaxation has settled once its forces are under 0.12 eV/Å and the next step promises under 0.03 eV, or once they are under 0.35 eV/Å and two steps have gained under 0.03 eV.", "check_against_measurements": {"summary": "The calculated electron barriers were compared with 84 published values, for cleanly laid metals and a few silicides on 16 semiconductors, and their difference between two semiconductors under one contact was 0.42 eV off (root mean square), or 0.38 eV without two partly finished cases. Diamond, SiC, GaN and ZnO were then set aside, as their barriers had been 0.6 to 1.2 eV off in separate checks of changing the contact, and on the other eleven it was 0.30 eV off, against 0.58 eV for predicting none, with barriers that were 0.16 eV too low on average, and nearly 0.4 eV on ZnS, ZnTe and CdTe. The difference between two contacts on one III–V crystal was worse than predicting none, and so was that between two nitrides or other such compounds on Si or Ge. On Ge, counting a later comparison, six of the seven contacts that were calculated under 0.35 eV measure 0.49 to 0.60. The ordered alloys, InAs, GaSb, AlSb, AlP, BP, BAs, BeTe, CdSe, the polar faces of CdS, compound contacts on any of these but Si and Ge, hole barriers, interface energies and the effect of changing the face are unchecked.", "properties": {"electron barrier": {"bar": "missed, with an error in a change of 0.42 eV, against a bar of 0.40 and 1.50 for predicting no change, once two partly finished cases are counted", "least_change_taken_as_resolved": "0.45 eV"}}, "failed": {"a barrier's change between two contacts on one III–V crystal": "an error in a change of 0.22 eV, against a bar of 0.40 and 0.17 for predicting no change", "a barrier's change between two nitrides or other such compounds on Si or Ge": "an error in a change of 0.36 eV, against a bar of 0.40 and 0.26 for predicting no change"}}, "notes": ["on this polar face the barrier is rough, as the potential's slope in the semiconductor's middle is followed in a straight line to the face", "every interface is clean and at 0 K; the search lets the outer 3 to 4 Å of each crystal mix, which for a reactive metal can take up most or all of the contact, as that may be only 11 Å thick", "the search is short and can miss the lowest arrangement, and the barriers have no image lowering or band bending", "the k-mesh is shifted to leave out the zone's centre, so states at a band's very edge aren't sampled; a negative barrier means that the Fermi level lies in the band, and its size is rough", "VASP supplied the band edges' small steps from the k-mesh to the true extrema, and the spin–orbit shift", "the search could add or remove outer atoms, so the element that meets the contact needn't be the one that usually ends this face"], "caution": "Some of these results are doubtful; see the notes after them.", "electron_barrier_eV": 0.11, "hole_barrier_eV": 2.06, "hse06_band_gap_eV": 2.16, "interface_energy_J_per_m2": -0.13, "interface_energy_with_no_reservoir_J_per_m2": 0.42, "values_are": "means over the cells", "cells_without_a_result": 0, "barrier_standard_error_eV": 0.07, "barrier_standard_error_is": "from the 0.14 eV by which such a contact's cells usually scatter", "chemical_potentials_against_the_elements_eV": {"Cd": -0.81, "S": -0.81, "In": 0.0}, "cells": [{"contact_face": "(110)", "contact_strains_percent": [6.9, -4.4], "area_angstrom2": 105.4, "formula": "Cd49In50S59", "electron_barrier_eV": 0.17, "hole_barrier_eV": 1.99, "interface_energy_J_per_m2": -0.14, "rough_electron_barrier_at_the_opposite_face_eV": 0.07, "k_mesh": [4, 2, 1], "largest_force_eV_per_angstrom": 0.08, "relaxation_settled": true, "thickest_mixed_layer_angstrom": 2.5, "contact_atoms": 50, "contact_atoms_over_3.6_angstrom_from_the_semiconductors": 31, "structure_from_the_learned_potential": {"lattice_angstrom": [[0.0, 7.223, 0.0], [-14.596, -3.612, 0.0], [-3.406, 2.47, 39.509]], "species": ["In", "In", "In", "In", "In", "In", "In", "In", "In", "In", "In", "In", "S", "S", "In", "In", "In", "In", "S", "S", "S", "S", "S", "S", "S", "Cd", "Cd", "Cd", "Cd", "Cd", "Cd", "Cd", "S", "S", "S", "S", "S", "S", "S", "Cd", "Cd", "Cd", "Cd", "Cd", "Cd", "Cd", "S", "S", "S", "S", "S", "S", "S", "Cd", "Cd", "Cd", "Cd", "Cd", "Cd", "Cd", "S", "S", "S", "S", "S", "S", "S", "Cd", "Cd", "Cd", "Cd", "Cd", "Cd", "Cd", "S", "S", "S", "S", "S", "S", "S", "Cd", "Cd", "Cd", "Cd", "Cd", "Cd", "Cd", "S", "S", "S", "S", "S", "S", "S", "Cd", "Cd", "Cd", "Cd", "Cd", "Cd", "Cd", "S", "S", "S", "S", "S", "S", "S", "Cd", "Cd", "Cd", "Cd", "Cd", "Cd", "Cd", "S", "S", "S", "S", "S", "S", "S", "In", "In", "In", "In", "In", "In", "In", "In", "S", "In", "In", "In", "In", "In", "In", "In", "In", "In", "In", "In", "In", "In", "In", "In", "In", "In", "In", "In", "In", "In", "In", "In", "In", "In", "In"], "cartesian_positions_angstrom": [[-14.387, 0.726, -17.828], [-0.327, 0.002, -18.519], [-12.752, -1.766, -17.716], [-7.551, 4.327, -17.909], [-7.836, 0.232, -16.008], [-4.677, 0.317, -16.6], [-10.384, 1.655, -16.481], [-2.065, 2.154, -17.166], [-3.522, 4.779, -16.791], [-4.943, 2.689, -14.974], [-6.154, -1.82, -14.833], [-8.113, 3.062, -14.962], [-12.572, -2.383, -15.143], [-14.539, 1.11, -15.155], [-1.886, 6.582, -14.98], [-9.928, -1.762, -14.892], [-12.334, 2.269, -14.613], [-0.381, 2.066, -14.606], [-4.212, 2.448, -12.42], [-6.22, -1.229, -12.274], [-8.318, 2.435, -12.329], [-10.38, -1.196, -12.316], [-2.12, 6.069, -12.335], [-12.494, 2.41, -12.099], [-0.066, 2.397, -12.093], [-4.177, 0.07, -11.458], [-12.473, -0.068, -11.415], [-6.26, 3.594, -11.348], [-8.306, 0.03, -11.468], [-2.195, 3.686, -11.443], [-14.667, 3.555, -11.32], [-10.333, 3.648, -11.362], [-4.181, 0.026, -8.922], [-6.248, 3.624, -8.839], [-12.509, -0.018, -8.882], [-8.334, 0.012, -8.923], [-2.109, 3.631, -8.909], [-0.009, 7.214, -8.815], [-10.418, 3.618, -8.846], [-0.022, 2.426, -8.038], [-6.256, -1.173, -8.036], [-10.407, -1.188, -8.03], [-12.503, 2.389, -8.031], [-2.125, 6.026, -8.026], [-8.334, 2.399, -8.026], [-4.163, 2.412, -8.022], [-14.596, -1.204, -5.5], [-10.426, -1.204, -5.5], [-12.511, 2.408, -5.5], [-6.256, -1.204, -5.5], [-8.341, 2.408, -5.5], [-2.085, 6.019, -5.5], [-4.17, 2.408, -5.5], [-12.511, 0.0, -4.666], [-8.341, 0.0, -4.666], [-10.426, 3.612, -4.666], [-4.17, 0.0, -4.666], [-6.256, 3.612, -4.666], [0.0, 0.0, -4.666], [-2.085, 3.612, -4.666], [-12.511, 0.0, -2.112], [-8.341, 0.0, -2.112], [-10.426, 3.612, -2.112], [-4.17, 0.0, -2.112], [-6.256, 3.612, -2.112], [0.0, 0.0, -2.112], [-2.085, 3.612, -2.112], [-14.596, -1.204, -1.277], [-10.426, -1.204, -1.277], [-12.511, 2.408, -1.277], [-6.256, -1.204, -1.277], [-8.341, 2.408, -1.277], [-2.085, 6.019, -1.277], [-4.17, 2.408, -1.277], [-14.596, -1.204, 1.277], [-10.426, -1.204, 1.277], [-12.511, 2.408, 1.277], [-6.256, -1.204, 1.277], [-8.341, 2.408, 1.277], [-2.085, 6.019, 1.277], [-4.17, 2.408, 1.277], [-12.511, 0.0, 2.112], [-8.341, 0.0, 2.112], [-10.426, 3.612, 2.112], [-4.17, 0.0, 2.112], [-6.256, 3.612, 2.112], [0.0, 0.0, 2.112], [-2.085, 3.612, 2.112], [-12.511, 0.0, 4.666], [-8.341, 0.0, 4.666], [-10.426, 3.612, 4.666], [-4.17, 0.0, 4.666], [-6.256, 3.612, 4.666], [0.0, 0.0, 4.666], [-2.085, 3.612, 4.666], [-14.596, -1.204, 5.5], [-10.426, -1.204, 5.5], [-12.511, 2.408, 5.5], [-6.256, -1.204, 5.5], [-8.341, 2.408, 5.5], [-2.085, 6.019, 5.5], [-4.17, 2.408, 5.5], [0.008, 2.401, 8.059], [-8.358, 2.418, 8.067], [-6.228, -1.202, 8.06], [-2.085, 6.012, 8.06], [-12.485, 2.388, 8.082], [-4.177, 2.392, 8.063], [-10.4, -1.227, 8.087], [-12.49, -0.028, 8.859], [0.014, 7.209, 8.806], [-6.262, 3.609, 8.815], [-8.309, 0.01, 8.84], [-10.423, 3.606, 8.945], [-4.153, -0.002, 8.868], [-2.086, 3.598, 8.816], [-12.606, -0.135, 11.432], [-0.042, 0.007, 11.383], [-8.244, 0.035, 11.392], [-6.284, 3.639, 11.392], [-10.458, 3.49, 11.524], [-4.168, 0.024, 11.456], [-2.18, 3.604, 11.378], [-12.613, 2.269, 12.554], [-10.514, -1.25, 12.929], [-6.315, -1.212, 12.566], [-14.741, -1.204, 12.507], [-8.342, 2.346, 12.594], [-4.281, 2.408, 12.686], [-2.112, 6.033, 12.616], [-8.248, 4.693, 14.777], [-12.27, 4.822, 14.961], [-12.604, 2.269, 15.431], [-9.976, 0.855, 15.264], [-0.889, 5.11, 15.121], [-5.15, -0.886, 15.237], [-2.536, 0.424, 15.778], [-14.726, -1.542, 15.338], [-6.773, 1.707, 15.073], [-3.531, 3.569, 15.283], [0.004, 3.224, 18.009], [-2.003, 5.497, 17.968], [-6.176, 3.982, 16.956], [-9.095, 2.721, 17.593], [-11.387, 0.472, 18.366], [-3.777, 2.163, 17.964], [-7.632, -0.3, 17.27], [-10.452, -1.907, 16.764], [0.994, 6.229, 18.276], [1.23, 5.465, 21.211], [-1.377, 0.829, 19.425], [-5.918, 0.682, 19.71], [-8.436, 6.12, 20.164], [-11.662, 4.647, 19.389], [-4.624, 5.185, 19.244], [-7.212, 3.38, 19.955], [-10.166, 2.407, 20.59], [-13.902, -1.144, 20.899]]}, "structure_relaxed_in_r2scan": {"lattice_angstrom": [[0.0, 7.223, 0.0], [-14.596, -3.612, 0.0], [-3.62, 2.511, 39.727]], "species": ["In", "In", "In", "In", "In", "In", "In", "In", "In", "In", "In", "In", "S", "S", "In", "In", "In", "In", "S", "S", "S", "S", "S", "S", "S", "Cd", "Cd", "Cd", "Cd", "Cd", "Cd", "Cd", "S", "S", "S", "S", "S", "S", "S", "Cd", "Cd", "Cd", "Cd", "Cd", "Cd", "Cd", "S", "S", "S", "S", "S", "S", "S", "Cd", "Cd", "Cd", "Cd", "Cd", "Cd", "Cd", "S", "S", "S", "S", "S", "S", "S", "Cd", "Cd", "Cd", "Cd", "Cd", "Cd", "Cd", "S", "S", "S", "S", "S", "S", "S", "Cd", "Cd", "Cd", "Cd", "Cd", "Cd", "Cd", "S", "S", "S", "S", "S", "S", "S", "Cd", "Cd", "Cd", "Cd", "Cd", "Cd", "Cd", "S", "S", "S", "S", "S", "S", "S", "Cd", "Cd", "Cd", "Cd", "Cd", "Cd", "Cd", "S", "S", "S", "S", "S", "S", "S", "In", "In", "In", "In", "In", "In", "In", "In", "S", "In", "In", "In", "In", "In", "In", "In", "In", "In", "In", "In", "In", "In", "In", "In", "In", "In", "In", "In", "In", "In", "In", "In", "In", "In", "In"], "cartesian_positions_angstrom": [[-14.137, 0.669, -17.928], [-0.347, -0.079, -18.641], [-12.696, -1.979, -17.776], [-7.498, 4.434, -17.968], [-7.426, 0.569, -16.151], [-4.232, 0.315, -16.76], [-10.406, 1.172, -16.353], [-1.973, 2.297, -17.408], [-3.954, 4.588, -16.808], [-5.128, 2.536, -14.959], [-6.34, -1.832, -14.884], [-8.358, 3.143, -14.901], [-12.576, -2.38, -15.158], [-14.582, 1.235, -15.268], [-1.913, 6.641, -14.93], [-10.021, -1.522, -14.921], [-12.352, 2.314, -14.69], [-0.414, 2.177, -14.745], [-4.252, 2.419, -12.408], [-6.24, -1.239, -12.278], [-8.358, 2.425, -12.289], [-10.403, -1.202, -12.293], [-2.125, 6.046, -12.305], [-12.51, 2.424, -12.143], [-0.059, 2.421, -12.164], [-4.192, 0.043, -11.469], [-12.499, -0.035, -11.441], [-6.282, 3.594, -11.368], [-8.32, 0.008, -11.476], [-2.192, 3.642, -11.472], [-14.664, 3.602, -11.378], [-10.382, 3.644, -11.372], [-4.184, 0.015, -8.91], [-6.261, 3.615, -8.842], [-12.515, -0.01, -8.883], [-8.341, 0.004, -8.911], [-2.114, 3.617, -8.91], [-0.019, 7.218, -8.841], [-10.43, 3.617, -8.839], [-0.023, 2.422, -8.059], [-6.262, -1.184, -8.053], [-10.42, -1.187, -8.046], [-12.52, 2.396, -8.05], [-2.12, 6.016, -8.051], [-8.347, 2.395, -8.045], [-4.171, 2.404, -8.041], [-14.596, -1.204, -5.5], [-10.426, -1.204, -5.5], [-12.511, 2.408, -5.5], [-6.256, -1.204, -5.5], [-8.341, 2.408, -5.5], [-2.085, 6.019, -5.5], [-4.17, 2.408, -5.5], [-12.511, 0.0, -4.666], [-8.341, 0.0, -4.666], [-10.426, 3.612, -4.666], [-4.17, 0.0, -4.666], [-6.256, 3.612, -4.666], [0.0, 0.0, -4.666], [-2.085, 3.612, -4.666], [-12.511, 0.0, -2.112], [-8.341, 0.0, -2.112], [-10.426, 3.612, -2.112], [-4.17, 0.0, -2.112], [-6.256, 3.612, -2.112], [0.0, 0.0, -2.112], [-2.085, 3.612, -2.112], [-14.596, -1.204, -1.277], [-10.426, -1.204, -1.277], [-12.511, 2.408, -1.277], [-6.256, -1.204, -1.277], [-8.341, 2.408, -1.277], [-2.085, 6.019, -1.277], [-4.17, 2.408, -1.277], [-14.596, -1.204, 1.277], [-10.426, -1.204, 1.277], [-12.511, 2.408, 1.277], [-6.256, -1.204, 1.277], [-8.341, 2.408, 1.277], [-2.085, 6.019, 1.277], [-4.17, 2.408, 1.277], [-12.511, 0.0, 2.112], [-8.341, 0.0, 2.112], [-10.426, 3.612, 2.112], [-4.17, 0.0, 2.112], [-6.256, 3.612, 2.112], [0.0, 0.0, 2.112], [-2.085, 3.612, 2.112], [-12.511, 0.0, 4.666], [-8.341, 0.0, 4.666], [-10.426, 3.612, 4.666], [-4.17, 0.0, 4.666], [-6.256, 3.612, 4.666], [0.0, 0.0, 4.666], [-2.085, 3.612, 4.666], [-14.596, -1.204, 5.5], [-10.426, -1.204, 5.5], [-12.511, 2.408, 5.5], [-6.256, -1.204, 5.5], [-8.341, 2.408, 5.5], [-2.085, 6.019, 5.5], [-4.17, 2.408, 5.5], [0.028, 2.408, 8.032], [-8.326, 2.438, 8.048], [-6.203, -1.183, 8.042], [-2.069, 6.028, 8.038], [-12.453, 2.403, 8.062], [-4.157, 2.404, 8.04], [-10.364, -1.214, 8.06], [-12.464, -0.023, 8.846], [0.034, 7.212, 8.822], [-6.232, 3.63, 8.842], [-8.283, 0.029, 8.868], [-10.39, 3.623, 8.971], [-4.132, 0.014, 8.909], [-2.067, 3.61, 8.818], [-12.518, -0.147, 11.4], [0.027, 0.018, 11.372], [-8.166, 0.118, 11.401], [-6.166, 3.721, 11.401], [-10.37, 3.564, 11.541], [-4.063, 0.094, 11.478], [-2.1, 3.659, 11.361], [-12.512, 2.281, 12.506], [-10.437, -1.157, 12.906], [-6.206, -1.112, 12.602], [-14.661, -1.188, 12.488], [-8.2, 2.457, 12.561], [-4.137, 2.497, 12.676], [-2.002, 6.063, 12.634], [-8.225, 4.883, 14.769], [-12.234, 4.782, 14.943], [-12.704, 2.236, 15.383], [-10.146, 0.73, 15.422], [-0.981, 5.092, 15.234], [-5.131, -0.761, 15.379], [-2.434, 0.487, 15.876], [-14.626, -1.489, 15.344], [-7.136, 1.638, 15.177], [-3.507, 3.467, 15.408], [0.054, 3.193, 18.14], [-2.005, 5.464, 18.125], [-6.18, 3.912, 16.872], [-9.224, 2.678, 17.596], [-11.533, 0.561, 18.395], [-4.138, 1.828, 18.036], [-7.644, -0.443, 17.493], [-10.548, -1.944, 16.838], [0.933, 6.538, 18.205], [0.943, 5.414, 21.094], [-1.529, 0.928, 19.427], [-6.078, 0.415, 20.156], [-8.744, 5.939, 20.256], [-11.648, 4.79, 19.552], [-4.648, 5.018, 19.259], [-7.244, 3.284, 19.832], [-10.235, 2.409, 20.702], [-14.007, -1.411, 21.267]]}}, {"contact_face": "(110)", "contact_strains_percent": [6.9, 5.3], "area_angstrom2": 90.4, "formula": "Cd42In48S50", "electron_barrier_eV": 0.04, "hole_barrier_eV": 2.12, "interface_energy_J_per_m2": -0.17, "rough_electron_barrier_at_the_opposite_face_eV": 0.12, "k_mesh": [4, 4, 1], "largest_force_eV_per_angstrom": 0.05, "relaxation_settled": true, "thickest_mixed_layer_angstrom": 0.6, "contact_atoms": 48, "contact_atoms_over_3.6_angstrom_from_the_semiconductors": 34, "structure_from_the_learned_potential": {"lattice_angstrom": [[-8.341, 0.0, 0.0], [2.085, -10.835, 0.0], [1.454, 2.707, 41.042]], "species": ["In", "In", "In", "In", "In", "In", "In", "In", "In", "S", "S", "In", "In", "In", "In", "In", "S", "S", "S", "S", "S", "S", "Cd", "Cd", "Cd", "Cd", "Cd", "Cd", "S", "S", "S", "S", "S", "S", "Cd", "Cd", "Cd", "Cd", "Cd", "Cd", "S", "S", "S", "S", "S", "S", "Cd", "Cd", "Cd", "Cd", "Cd", "Cd", "S", "S", "S", "S", "S", "S", "Cd", "Cd", "Cd", "Cd", "Cd", "Cd", "S", "S", "S", "S", "S", "S", "Cd", "Cd", "Cd", "Cd", "Cd", "Cd", "S", "S", "S", "S", "S", "S", "Cd", "Cd", "Cd", "Cd", "Cd", "Cd", "S", "S", "S", "S", "S", "S", "Cd", "Cd", "Cd", "Cd", "Cd", "Cd", "S", "S", "S", "S", "S", "S", "In", "In", "In", "In", "In", "In", "In", "In", "In", "In", "In", "In", "In", "In", "In", "In", "In", "In", "In", "In", "In", "In", "In", "In", "In", "In", "In", "In", "In", "In", "In", "In", "In", "In"], "cartesian_positions_angstrom": [[-0.346, -2.336, -17.94], [-3.843, -10.89, -17.747], [-3.266, -3.041, -17.666], [-2.285, -6.092, -17.768], [-4.859, -8.014, -17.893], [-0.863, -9.741, -16.652], [-5.664, -5.23, -16.927], [0.465, -7.05, -16.131], [-3.099, -8.235, -15.114], [0.075, -2.549, -15.311], [-3.878, -2.362, -15.162], [-3.696, -5.02, -14.754], [-6.144, -9.144, -14.879], [-6.155, -0.87, -14.893], [-0.784, -4.945, -14.671], [-1.797, -0.82, -14.673], [-2.124, -8.413, -12.464], [-6.28, -8.436, -12.296], [-0.054, -4.821, -12.194], [-6.223, -1.162, -12.303], [-4.205, -4.845, -12.198], [-2.018, -1.172, -12.137], [-6.284, -3.581, -11.468], [-0.065, -7.284, -11.454], [-4.163, -7.288, -11.406], [-2.058, -10.74, -11.446], [-2.146, -3.609, -11.34], [-6.181, -10.779, -11.315], [-6.273, -3.604, -8.919], [-0.015, -7.23, -8.911], [-4.176, -7.227, -8.878], [-2.086, -10.816, -8.91], [-2.104, -3.6, -8.825], [-8.32, 0.005, -8.812], [-4.204, -4.816, -8.039], [-0.005, -4.822, -8.042], [-2.097, -1.18, -8.033], [-6.271, -8.404, -8.031], [-6.224, -1.216, -8.029], [-2.092, -8.42, -8.027], [-6.256, -8.427, -5.5], [0.0, -4.816, -5.5], [-2.085, -8.427, -5.5], [-4.17, -4.816, -5.5], [-6.256, -1.204, -5.5], [-2.085, -1.204, -5.5], [-4.17, -7.223, -4.666], [-6.256, -3.612, -4.666], [0.0, -7.223, -4.666], [-2.085, -3.612, -4.666], [-2.085, -10.835, -4.666], [0.0, 0.0, -4.666], [-4.17, -7.223, -2.112], [-6.256, -3.612, -2.112], [0.0, -7.223, -2.112], [-2.085, -3.612, -2.112], [-2.085, -10.835, -2.112], [0.0, 0.0, -2.112], [-6.256, -8.427, -1.277], [0.0, -4.816, -1.277], [-2.085, -8.427, -1.277], [-4.17, -4.816, -1.277], [-6.256, -1.204, -1.277], [-2.085, -1.204, -1.277], [-6.256, -8.427, 1.277], [0.0, -4.816, 1.277], [-2.085, -8.427, 1.277], [-4.17, -4.816, 1.277], [-6.256, -1.204, 1.277], [-2.085, -1.204, 1.277], [-4.17, -7.223, 2.112], [-6.256, -3.612, 2.112], [0.0, -7.223, 2.112], [-2.085, -3.612, 2.112], [-2.085, -10.835, 2.112], [0.0, 0.0, 2.112], [-4.17, -7.223, 4.666], [-6.256, -3.612, 4.666], [0.0, -7.223, 4.666], [-2.085, -3.612, 4.666], [-2.085, -10.835, 4.666], [0.0, 0.0, 4.666], [-6.256, -8.427, 5.5], [0.0, -4.816, 5.5], [-2.085, -8.427, 5.5], [-4.17, -4.816, 5.5], [-6.256, -1.204, 5.5], [-2.085, -1.204, 5.5], [-2.077, -8.408, 8.066], [-4.159, -4.814, 8.073], [-6.262, -1.234, 8.063], [-2.071, -1.217, 8.061], [-6.238, -8.433, 8.08], [-0.0, -4.828, 8.094], [-4.164, -7.215, 8.855], [-2.086, -10.836, 8.747], [-6.249, -3.636, 8.87], [-2.083, -3.613, 8.89], [0.018, -7.238, 8.881], [-8.334, -0.01, 8.838], [-4.146, -7.173, 11.442], [-2.112, -10.817, 11.314], [-6.188, -3.614, 11.452], [0.034, -7.311, 11.457], [-2.103, -3.55, 11.456], [-8.321, -0.047, 11.416], [-4.141, -4.771, 12.636], [-2.076, -8.461, 12.529], [-6.221, -1.216, 12.564], [-2.126, -1.151, 12.544], [0.071, -4.813, 12.857], [-6.204, -8.43, 12.639], [-6.746, -6.349, 15.152], [-0.976, -3.283, 15.352], [-5.348, -9.261, 15.324], [-5.629, -0.898, 15.358], [-2.468, -0.543, 15.333], [-3.74, -4.698, 15.487], [-2.218, -8.897, 15.334], [-3.577, -2.331, 17.484], [0.323, -0.853, 17.382], [-3.168, -11.088, 19.18], [-1.186, -6.273, 16.562], [-6.45, -3.611, 16.441], [0.516, -9.018, 17.042], [-4.175, -7.138, 17.145], [-4.096, -5.912, 19.991], [-0.875, -3.665, 18.545], [-5.866, -3.379, 19.368], [-1.877, -8.278, 19.073], [1.193, -6.302, 18.69], [-1.989, -0.133, 19.49], [-5.449, -8.982, 19.471], [-5.399, -7.603, 22.313], [-1.088, -5.763, 20.896], [-6.664, -4.735, 21.938], [-2.46, -11.163, 22.072], [0.106, -8.637, 21.556], [-3.039, -2.9, 20.828], [0.387, -1.668, 20.85]]}, "structure_relaxed_in_r2scan": {"lattice_angstrom": [[-8.341, 0.0, 0.0], [2.085, -10.835, 0.0], [1.51, 2.622, 41.048]], "species": ["In", "In", "In", "In", "In", "In", "In", "In", "In", "S", "S", "In", "In", "In", "In", "In", "S", "S", "S", "S", "S", "S", "Cd", "Cd", "Cd", "Cd", "Cd", "Cd", "S", "S", "S", "S", "S", "S", "Cd", "Cd", "Cd", "Cd", "Cd", "Cd", "S", "S", "S", "S", "S", "S", "Cd", "Cd", "Cd", "Cd", "Cd", "Cd", "S", "S", "S", "S", "S", "S", "Cd", "Cd", "Cd", "Cd", "Cd", "Cd", "S", "S", "S", "S", "S", "S", "Cd", "Cd", "Cd", "Cd", "Cd", "Cd", "S", "S", "S", "S", "S", "S", "Cd", "Cd", "Cd", "Cd", "Cd", "Cd", "S", "S", "S", "S", "S", "S", "Cd", "Cd", "Cd", "Cd", "Cd", "Cd", "S", "S", "S", "S", "S", "S", "In", "In", "In", "In", "In", "In", "In", "In", "In", "In", "In", "In", "In", "In", "In", "In", "In", "In", "In", "In", "In", "In", "In", "In", "In", "In", "In", "In", "In", "In", "In", "In", "In", "In"], "cartesian_positions_angstrom": [[-0.304, -2.414, -18.048], [-3.791, -10.931, -17.808], [-3.246, -3.097, -17.649], [-2.22, -6.066, -17.874], [-4.658, -8.02, -17.907], [-0.804, -9.704, -16.628], [-5.628, -5.267, -17.015], [0.468, -7.019, -16.224], [-2.994, -8.194, -15.12], [0.018, -2.593, -15.351], [-3.946, -2.388, -15.141], [-3.776, -5.015, -14.716], [-6.067, -9.08, -14.921], [-6.235, -0.936, -14.953], [-0.833, -4.988, -14.711], [-1.837, -0.86, -14.712], [-2.128, -8.418, -12.424], [-6.273, -8.42, -12.291], [-0.059, -4.828, -12.216], [-6.243, -1.164, -12.327], [-4.219, -4.838, -12.151], [-2.026, -1.18, -12.157], [-6.309, -3.574, -11.481], [-0.057, -7.276, -11.468], [-4.166, -7.287, -11.4], [-2.074, -10.772, -11.47], [-2.13, -3.614, -11.36], [-6.194, -10.777, -11.358], [-6.28, -3.6, -8.91], [-0.015, -7.228, -8.904], [-4.174, -7.227, -8.858], [-2.088, -10.824, -8.912], [-2.104, -3.602, -8.824], [-8.323, 0.007, -8.832], [-4.206, -4.81, -8.057], [-0.006, -4.822, -8.057], [-2.094, -1.181, -8.052], [-6.272, -8.408, -8.047], [-6.233, -1.209, -8.044], [-2.087, -8.427, -8.044], [-6.256, -8.427, -5.5], [0.0, -4.816, -5.5], [-2.085, -8.427, -5.5], [-4.17, -4.816, -5.5], [-6.256, -1.204, -5.5], [-2.085, -1.204, -5.5], [-4.17, -7.223, -4.666], [-6.256, -3.612, -4.666], [0.0, -7.223, -4.666], [-2.085, -3.612, -4.666], [-2.085, -10.835, -4.666], [0.0, 0.0, -4.666], [-4.17, -7.223, -2.112], [-6.256, -3.612, -2.112], [0.0, -7.223, -2.112], [-2.085, -3.612, -2.112], [-2.085, -10.835, -2.112], [0.0, 0.0, -2.112], [-6.256, -8.427, -1.277], [0.0, -4.816, -1.277], [-2.085, -8.427, -1.277], [-4.17, -4.816, -1.277], [-6.256, -1.204, -1.277], [-2.085, -1.204, -1.277], [-6.256, -8.427, 1.277], [0.0, -4.816, 1.277], [-2.085, -8.427, 1.277], [-4.17, -4.816, 1.277], [-6.256, -1.204, 1.277], [-2.085, -1.204, 1.277], [-4.17, -7.223, 2.112], [-6.256, -3.612, 2.112], [0.0, -7.223, 2.112], [-2.085, -3.612, 2.112], [-2.085, -10.835, 2.112], [0.0, 0.0, 2.112], [-4.17, -7.223, 4.666], [-6.256, -3.612, 4.666], [0.0, -7.223, 4.666], [-2.085, -3.612, 4.666], [-2.085, -10.835, 4.666], [0.0, 0.0, 4.666], [-6.256, -8.427, 5.5], [0.0, -4.816, 5.5], [-2.085, -8.427, 5.5], [-4.17, -4.816, 5.5], [-6.256, -1.204, 5.5], [-2.085, -1.204, 5.5], [-2.089, -8.417, 8.051], [-4.169, -4.812, 8.054], [-6.264, -1.225, 8.043], [-2.09, -1.203, 8.044], [-6.249, -8.437, 8.06], [-0.004, -4.826, 8.07], [-4.173, -7.216, 8.874], [-2.099, -10.836, 8.824], [-6.256, -3.626, 8.892], [-2.09, -3.605, 8.891], [0.006, -7.241, 8.895], [-8.34, -0.016, 8.862], [-4.167, -7.166, 11.448], [-2.142, -10.816, 11.375], [-6.195, -3.586, 11.462], [0.016, -7.305, 11.459], [-2.091, -3.55, 11.442], [-8.331, -0.072, 11.425], [-4.138, -4.768, 12.639], [-2.098, -8.43, 12.569], [-6.249, -1.217, 12.674], [-2.127, -1.157, 12.552], [0.092, -4.817, 12.746], [-6.217, -8.465, 12.655], [-6.822, -6.306, 15.094], [-0.826, -3.286, 15.216], [-5.418, -9.155, 15.411], [-5.711, -0.853, 15.551], [-2.449, -0.551, 15.387], [-3.645, -4.538, 15.496], [-2.24, -8.922, 15.405], [-3.588, -2.262, 17.577], [0.092, -0.958, 17.309], [-3.293, -10.972, 19.092], [-1.221, -6.253, 16.45], [-6.415, -3.705, 16.568], [0.482, -8.891, 17.09], [-4.238, -6.997, 17.077], [-3.998, -6.038, 20.012], [-1.001, -3.842, 18.44], [-5.846, -3.299, 19.484], [-1.881, -8.209, 19.008], [1.283, -6.155, 18.622], [-2.182, -0.11, 19.597], [-5.588, -8.904, 19.508], [-5.242, -7.641, 22.394], [-0.932, -5.803, 20.922], [-6.538, -4.878, 21.89], [-2.334, -11.246, 21.955], [0.242, -8.613, 21.617], [-2.984, -3.121, 20.801], [0.26, -1.635, 20.643]]}}, {"contact_face": "(103)", "contact_strains_percent": [6.4, -6.9], "area_angstrom2": 105.4, "formula": "Cd49In55S57", "electron_barrier_eV": 0.09, "hole_barrier_eV": 2.07, "interface_energy_J_per_m2": -0.09, "rough_electron_barrier_at_the_opposite_face_eV": 0.06, "k_mesh": [4, 2, 1], "largest_force_eV_per_angstrom": 0.056, "relaxation_settled": true, "thickest_mixed_layer_angstrom": 0.9, "contact_atoms": 55, "contact_atoms_over_3.6_angstrom_from_the_semiconductors": 39, "structure_from_the_learned_potential": {"lattice_angstrom": [[0.0, 7.223, 0.0], [-14.596, -3.612, 0.0], [-0.167, -0.218, 40.496]], "species": ["In", "In", "In", "In", "In", "In", "In", "In", "In", "In", "In", "In", "S", "In", "In", "In", "In", "In", "In", "In", "S", "S", "S", "S", "S", "S", "S", "Cd", "Cd", "Cd", "Cd", "Cd", "Cd", "Cd", "S", "S", "S", "S", "S", "S", "S", "Cd", "Cd", "Cd", "Cd", "Cd", "Cd", "Cd", "S", "S", "S", "S", "S", "S", "S", "Cd", "Cd", "Cd", "Cd", "Cd", "Cd", "Cd", "S", "S", "S", "S", "S", "S", "S", "Cd", "Cd", "Cd", "Cd", "Cd", "Cd", "Cd", "S", "S", "S", "S", "S", "S", "S", "Cd", "Cd", "Cd", "Cd", "Cd", "Cd", "Cd", "S", "S", "S", "S", "S", "S", "S", "Cd", "Cd", "Cd", "Cd", "Cd", "Cd", "Cd", "S", "S", "S", "S", "S", "S", "S", "Cd", "Cd", "Cd", "Cd", "Cd", "Cd", "Cd", "S", "S", "S", "S", "S", "S", "S", "In", "In", "In", "In", "In", "In", "In", "In", "In", "In", "In", "In", "In", "In", "In", "In", "In", "In", "In", "In", "In", "In", "In", "In", "In", "In", "In", "In", "In", "In", "In", "In", "In", "In", "In", "In"], "cartesian_positions_angstrom": [[-7.659, 0.314, -18.283], [-4.683, 2.337, -18.783], [-2.061, 3.989, -18.31], [-9.768, -1.864, -18.433], [-14.068, 1.984, -18.283], [-10.455, 3.605, -16.086], [-7.189, 3.875, -16.589], [-10.758, 1.192, -17.79], [-2.504, 0.565, -16.144], [-13.208, -2.118, -16.261], [-4.336, 5.366, -16.627], [-5.631, 1.188, -16.183], [-11.888, 0.11, -15.605], [-6.873, -1.042, -14.79], [-13.171, 2.351, -14.967], [-8.52, 1.687, -14.844], [-9.832, -1.161, -14.649], [-1.511, 5.441, -14.805], [-0.756, 2.602, -14.779], [-3.773, 3.062, -14.839], [-6.266, -1.152, -12.27], [-8.306, 2.403, -12.295], [-2.058, 5.99, -12.273], [-0.067, 2.398, -12.26], [-12.519, 2.418, -12.374], [-10.407, -1.183, -12.138], [-4.15, 2.489, -12.298], [-12.567, 0.031, -11.486], [-4.132, 0.05, -11.512], [-6.25, 3.647, -11.434], [-10.418, 3.571, -11.449], [-8.313, 0.055, -11.271], [0.019, 7.208, -11.403], [-2.091, 3.632, -11.277], [-4.166, 0.016, -8.954], [-12.518, 0.003, -8.931], [-6.262, 3.624, -8.9], [-8.336, 0.009, -8.778], [-10.441, 3.605, -8.909], [0.008, 0.005, -8.876], [-2.094, 3.623, -8.784], [-10.458, -1.214, -8.041], [-4.2, 2.396, -8.03], [-12.513, 2.39, -8.032], [-6.218, -1.198, -8.031], [-14.574, -1.2, -8.03], [-2.094, 6.062, -8.031], [-8.352, 2.447, -8.027], [-14.596, -1.204, -5.5], [-10.426, -1.204, -5.5], [-12.511, 2.408, -5.5], [-6.256, -1.204, -5.5], [-8.341, 2.408, -5.5], [-2.085, 6.019, -5.5], [-4.17, 2.408, -5.5], [-12.511, 0.0, -4.666], [-8.341, 0.0, -4.666], [-10.426, 3.612, -4.666], [-4.17, 0.0, -4.666], [-6.256, 3.612, -4.666], [0.0, 0.0, -4.666], [-2.085, 3.612, -4.666], [-12.511, 0.0, -2.112], [-8.341, 0.0, -2.112], [-10.426, 3.612, -2.112], [-4.17, 0.0, -2.112], [-6.256, 3.612, -2.112], [0.0, 0.0, -2.112], [-2.085, 3.612, -2.112], [-14.596, -1.204, -1.277], [-10.426, -1.204, -1.277], [-12.511, 2.408, -1.277], [-6.256, -1.204, -1.277], [-8.341, 2.408, -1.277], [-2.085, 6.019, -1.277], [-4.17, 2.408, -1.277], [-14.596, -1.204, 1.277], [-10.426, -1.204, 1.277], [-12.511, 2.408, 1.277], [-6.256, -1.204, 1.277], [-8.341, 2.408, 1.277], [-2.085, 6.019, 1.277], [-4.17, 2.408, 1.277], [-12.511, 0.0, 2.112], [-8.341, 0.0, 2.112], [-10.426, 3.612, 2.112], [-4.17, 0.0, 2.112], [-6.256, 3.612, 2.112], [0.0, 0.0, 2.112], [-2.085, 3.612, 2.112], [-12.511, 0.0, 4.666], [-8.341, 0.0, 4.666], [-10.426, 3.612, 4.666], [-4.17, 0.0, 4.666], [-6.256, 3.612, 4.666], [0.0, 0.0, 4.666], [-2.085, 3.612, 4.666], [-14.596, -1.204, 5.5], [-10.426, -1.204, 5.5], [-12.511, 2.408, 5.5], [-6.256, -1.204, 5.5], [-8.341, 2.408, 5.5], [-2.085, 6.019, 5.5], [-4.17, 2.408, 5.5], [-10.416, -1.221, 8.063], [-12.519, 2.395, 8.068], [-4.164, 2.407, 8.07], [-0.013, 2.392, 8.067], [-2.088, 6.027, 8.079], [-8.315, 2.391, 8.077], [-6.241, -1.192, 8.084], [-12.512, -0.023, 8.808], [-10.419, 3.586, 8.821], [-2.086, 3.618, 8.85], [-6.24, 3.62, 8.85], [-14.594, 3.605, 8.863], [-4.161, 0.011, 8.881], [-8.344, -0.016, 8.862], [-12.547, -0.064, 11.378], [-10.418, 3.563, 11.382], [-2.092, 3.656, 11.417], [-6.175, 3.647, 11.428], [-14.583, 3.603, 11.45], [-4.128, 0.086, 11.474], [-8.369, -0.066, 11.446], [-10.453, 1.154, 12.681], [-14.586, 1.164, 12.558], [-2.057, 1.268, 12.638], [-8.286, 4.76, 12.554], [-4.171, 4.924, 12.748], [-6.261, 1.223, 12.648], [-12.472, -2.43, 12.559], [-6.397, 5.711, 15.076], [-8.976, 3.719, 15.177], [-11.531, 1.493, 15.418], [-1.645, 2.043, 15.384], [-14.606, 0.952, 15.378], [-3.032, 5.144, 15.526], [-7.116, 1.434, 15.422], [-11.834, -2.733, 15.32], [-14.532, 3.559, 16.688], [-4.572, 2.616, 16.292], [-9.352, -0.589, 16.244], [-0.613, 2.348, 19.273], [-12.992, -0.834, 17.234], [-2.959, 0.317, 17.6], [-5.251, 5.516, 17.916], [-7.727, 3.706, 17.912], [-10.475, 1.579, 18.268], [-13.133, 2.819, 19.152], [-10.726, -2.461, 19.022], [-1.452, 5.615, 19.434], [-3.51, 3.326, 19.19], [-5.933, 1.272, 18.894], [-8.302, -0.569, 19.182], [-12.399, 0.099, 20.241], [-8.815, 2.487, 20.672], [-13.104, -2.546, 21.414], [-1.643, 0.707, 21.65], [-4.218, -0.866, 20.899], [-6.656, 4.601, 21.063]]}, "structure_relaxed_in_r2scan": {"lattice_angstrom": [[0.0, 7.223, 0.0], [-14.596, -3.612, 0.0], [-0.662, -0.286, 40.682]], "species": ["In", "In", "In", "In", "In", "In", "In", "In", "In", "In", "In", "In", "S", "In", "In", "In", "In", "In", "In", "In", "S", "S", "S", "S", "S", "S", "S", "Cd", "Cd", "Cd", "Cd", "Cd", "Cd", "Cd", "S", "S", "S", "S", "S", "S", "S", "Cd", "Cd", "Cd", "Cd", "Cd", "Cd", "Cd", "S", "S", "S", "S", "S", "S", "S", "Cd", "Cd", "Cd", "Cd", "Cd", "Cd", "Cd", "S", "S", "S", "S", "S", "S", "S", "Cd", "Cd", "Cd", "Cd", "Cd", "Cd", "Cd", "S", "S", "S", "S", "S", "S", "S", "Cd", "Cd", "Cd", "Cd", "Cd", "Cd", "Cd", "S", "S", "S", "S", "S", "S", "S", "Cd", "Cd", "Cd", "Cd", "Cd", "Cd", "Cd", "S", "S", "S", "S", "S", "S", "S", "Cd", "Cd", "Cd", "Cd", "Cd", "Cd", "Cd", "S", "S", "S", "S", "S", "S", "S", "In", "In", "In", "In", "In", "In", "In", "In", "In", "In", "In", "In", "In", "In", "In", "In", "In", "In", "In", "In", "In", "In", "In", "In", "In", "In", "In", "In", "In", "In", "In", "In", "In", "In", "In", "In"], "cartesian_positions_angstrom": [[-7.77, 0.302, -18.425], [-4.334, 2.166, -19.108], [-1.942, 4.115, -18.391], [-9.732, -1.868, -18.339], [-13.775, 1.943, -18.508], [-10.418, 3.536, -16.079], [-7.184, 3.906, -16.67], [-10.852, 1.189, -17.784], [-2.573, 0.608, -16.321], [-13.227, -2.183, -16.296], [-4.38, 5.377, -16.735], [-5.661, 1.165, -16.491], [-11.903, 0.059, -15.55], [-6.924, -0.977, -14.813], [-13.184, 2.309, -14.953], [-8.394, 1.738, -14.812], [-9.86, -1.219, -14.622], [-1.546, 5.509, -14.845], [-0.795, 2.628, -14.862], [-3.865, 3.061, -14.908], [-6.3, -1.163, -12.262], [-8.346, 2.392, -12.227], [-2.08, 5.998, -12.265], [-0.105, 2.391, -12.298], [-12.55, 2.418, -12.347], [-10.436, -1.192, -12.091], [-4.181, 2.478, -12.321], [-12.609, 0.017, -11.513], [-4.163, 0.044, -11.544], [-6.268, 3.64, -11.444], [-10.46, 3.567, -11.44], [-8.337, 0.029, -11.266], [-0.012, 7.218, -11.414], [-2.121, 3.627, -11.322], [-4.175, 0.015, -8.958], [-12.539, 0.002, -8.933], [-6.262, 3.623, -8.891], [-8.345, 0.002, -8.758], [-10.453, 3.599, -8.881], [-0.004, 0.005, -8.872], [-2.105, 3.62, -8.806], [-10.476, -1.212, -8.06], [-4.201, 2.39, -8.047], [-12.527, 2.386, -8.047], [-6.218, -1.2, -8.047], [-14.592, -1.199, -8.047], [-2.108, 6.054, -8.053], [-8.353, 2.445, -8.044], [-14.596, -1.204, -5.5], [-10.426, -1.204, -5.5], [-12.511, 2.408, -5.5], [-6.256, -1.204, -5.5], [-8.341, 2.408, -5.5], [-2.085, 6.019, -5.5], [-4.17, 2.408, -5.5], [-12.511, 0.0, -4.666], [-8.341, 0.0, -4.666], [-10.426, 3.612, -4.666], [-4.17, 0.0, -4.666], [-6.256, 3.612, -4.666], [0.0, 0.0, -4.666], [-2.085, 3.612, -4.666], [-12.511, 0.0, -2.112], [-8.341, 0.0, -2.112], [-10.426, 3.612, -2.112], [-4.17, 0.0, -2.112], [-6.256, 3.612, -2.112], [0.0, 0.0, -2.112], [-2.085, 3.612, -2.112], [-14.596, -1.204, -1.277], [-10.426, -1.204, -1.277], [-12.511, 2.408, -1.277], [-6.256, -1.204, -1.277], [-8.341, 2.408, -1.277], [-2.085, 6.019, -1.277], [-4.17, 2.408, -1.277], [-14.596, -1.204, 1.277], [-10.426, -1.204, 1.277], [-12.511, 2.408, 1.277], [-6.256, -1.204, 1.277], [-8.341, 2.408, 1.277], [-2.085, 6.019, 1.277], [-4.17, 2.408, 1.277], [-12.511, 0.0, 2.112], [-8.341, 0.0, 2.112], [-10.426, 3.612, 2.112], [-4.17, 0.0, 2.112], [-6.256, 3.612, 2.112], [0.0, 0.0, 2.112], [-2.085, 3.612, 2.112], [-12.511, 0.0, 4.666], [-8.341, 0.0, 4.666], [-10.426, 3.612, 4.666], [-4.17, 0.0, 4.666], [-6.256, 3.612, 4.666], [0.0, 0.0, 4.666], [-2.085, 3.612, 4.666], [-14.596, -1.204, 5.5], [-10.426, -1.204, 5.5], [-12.511, 2.408, 5.5], [-6.256, -1.204, 5.5], [-8.341, 2.408, 5.5], [-2.085, 6.019, 5.5], [-4.17, 2.408, 5.5], [-10.411, -1.207, 8.045], [-12.526, 2.402, 8.039], [-4.179, 2.411, 8.045], [-0.021, 2.397, 8.044], [-2.096, 6.025, 8.057], [-8.323, 2.397, 8.048], [-6.265, -1.18, 8.064], [-12.515, -0.019, 8.814], [-10.422, 3.592, 8.826], [-2.101, 3.614, 8.87], [-6.253, 3.63, 8.869], [-14.602, 3.607, 8.878], [-4.175, 0.012, 8.892], [-8.352, 0.006, 8.937], [-12.542, -0.038, 11.366], [-10.424, 3.575, 11.364], [-2.12, 3.623, 11.42], [-6.215, 3.682, 11.427], [-14.575, 3.597, 11.449], [-4.146, 0.093, 11.464], [-8.38, 0.038, 11.504], [-10.499, 1.229, 12.668], [-14.6, 1.153, 12.502], [-2.053, 1.233, 12.644], [-8.348, 4.809, 12.66], [-4.195, 4.92, 12.769], [-6.234, 1.308, 12.622], [-12.45, -2.415, 12.59], [-6.394, 5.312, 15.253], [-8.837, 3.44, 15.312], [-11.595, 1.414, 15.426], [-1.56, 1.895, 15.42], [-14.753, 0.947, 15.311], [-3.042, 5.284, 15.561], [-6.96, 1.123, 15.41], [-11.669, -2.735, 15.364], [-14.357, 3.456, 16.725], [-4.425, 2.585, 16.123], [-9.375, -0.644, 16.203], [-0.6, 2.32, 19.316], [-13.135, -0.852, 17.091], [-2.788, 0.429, 17.852], [-5.1, 5.522, 17.98], [-7.716, 3.926, 18.157], [-10.272, 1.903, 18.181], [-13.011, 2.856, 19.283], [-10.645, -2.412, 19.211], [-1.331, 5.507, 19.422], [-3.48, 3.248, 19.226], [-5.97, 1.327, 18.538], [-8.378, -0.303, 19.218], [-12.237, 0.033, 20.022], [-9.018, 2.658, 21.091], [-13.337, -2.492, 21.536], [-1.794, 0.705, 21.756], [-4.2, -1.03, 20.931], [-6.755, 4.692, 21.247]]}}, {"contact_face": "(112)", "contact_strains_percent": [6.5, 6.1], "area_angstrom2": 105.4, "formula": "Cd49In50S58", "electron_barrier_eV": 0.12, "hole_barrier_eV": 2.04, "interface_energy_J_per_m2": -0.14, "rough_electron_barrier_at_the_opposite_face_eV": 0.0, "k_mesh": [4, 2, 1], "largest_force_eV_per_angstrom": 0.066, "relaxation_settled": true, "thickest_mixed_layer_angstrom": 0.6, "contact_atoms": 50, "contact_atoms_over_3.6_angstrom_from_the_semiconductors": 34, "structure_from_the_learned_potential": {"lattice_angstrom": [[0.0, 7.223, 0.0], [-14.596, -3.612, 0.0], [5.407, -3.606, 39.434]], "species": ["In", "In", "In", "In", "In", "In", "In", "In", "In", "In", "S", "S", "In", "In", "In", "In", "In", "In", "In", "S", "S", "S", "S", "S", "S", "S", "Cd", "Cd", "Cd", "Cd", "Cd", "Cd", "Cd", "S", "S", "S", "S", "S", "S", "S", "Cd", "Cd", "Cd", "Cd", "Cd", "Cd", "Cd", "S", "S", "S", "S", "S", "S", "S", "Cd", "Cd", "Cd", "Cd", "Cd", "Cd", "Cd", "S", "S", "S", "S", "S", "S", "S", "Cd", "Cd", "Cd", "Cd", "Cd", "Cd", "Cd", "S", "S", "S", "S", "S", "S", "S", "Cd", "Cd", "Cd", "Cd", "Cd", "Cd", "Cd", "S", "S", "S", "S", "S", "S", "S", "Cd", "Cd", "Cd", "Cd", "Cd", "Cd", "Cd", "S", "S", "S", "S", "S", "S", "S", "Cd", "Cd", "Cd", "Cd", "Cd", "Cd", "Cd", "S", "S", "S", "S", "S", "S", "S", "In", "In", "In", "In", "In", "In", "In", "In", "In", "In", "In", "In", "In", "In", "In", "In", "In", "In", "In", "In", "In", "In", "In", "In", "In", "In", "In", "In", "In", "In", "In", "In", "In"], "cartesian_positions_angstrom": [[-4.227, 1.172, -18.888], [-6.467, 4.304, -20.909], [-9.173, 3.552, -19.437], [-15.028, -2.757, -17.612], [-14.072, 0.966, -17.908], [-9.993, 0.821, -17.959], [-4.123, -0.2, -16.244], [-5.743, 4.441, -16.361], [-8.932, 4.491, -16.289], [-12.062, -2.452, -15.928], [-2.386, 3.18, -15.328], [-14.08, 1.244, -15.295], [-1.933, 5.736, -14.962], [-14.545, -1.308, -14.851], [-4.862, 2.21, -14.783], [-8.385, 2.025, -14.876], [-10.265, -0.422, -14.818], [-11.701, 2.215, -14.705], [-6.917, -0.526, -14.804], [-2.083, 5.976, -12.359], [-0.01, 2.375, -12.27], [-4.278, 2.378, -12.246], [-6.332, -1.151, -12.295], [-12.452, 2.407, -12.194], [-8.37, 2.444, -12.261], [-10.402, -1.138, -12.264], [-0.005, 7.167, -11.441], [-4.197, -0.049, -11.444], [-2.144, 3.564, -11.484], [-6.317, 3.674, -11.4], [-12.507, -0.012, -11.383], [-10.408, 3.689, -11.371], [-8.36, 0.067, -11.296], [-0.02, 7.211, -8.908], [-2.104, 3.601, -8.938], [-4.155, -0.009, -8.911], [-6.252, 3.635, -8.875], [-12.549, -0.001, -8.861], [-10.436, 3.64, -8.851], [-8.344, 0.027, -8.798], [-4.173, 2.399, -8.04], [-12.528, 2.417, -8.036], [-0.041, 2.391, -8.036], [-2.089, 5.991, -8.035], [-6.237, -1.185, -8.026], [-8.342, 2.456, -8.021], [-10.455, -1.177, -8.021], [-14.596, -1.204, -5.5], [-10.426, -1.204, -5.5], [-12.511, 2.408, -5.5], [-6.256, -1.204, -5.5], [-8.341, 2.408, -5.5], [-2.085, 6.019, -5.5], [-4.17, 2.408, -5.5], [-12.511, 0.0, -4.666], [-8.341, 0.0, -4.666], [-10.426, 3.612, -4.666], [-4.17, 0.0, -4.666], [-6.256, 3.612, -4.666], [0.0, 0.0, -4.666], [-2.085, 3.612, -4.666], [-12.511, 0.0, -2.112], [-8.341, 0.0, -2.112], [-10.426, 3.612, -2.112], [-4.17, 0.0, -2.112], [-6.256, 3.612, -2.112], [0.0, 0.0, -2.112], [-2.085, 3.612, -2.112], [-14.596, -1.204, -1.277], [-10.426, -1.204, -1.277], [-12.511, 2.408, -1.277], [-6.256, -1.204, -1.277], [-8.341, 2.408, -1.277], [-2.085, 6.019, -1.277], [-4.17, 2.408, -1.277], [-14.596, -1.204, 1.277], [-10.426, -1.204, 1.277], [-12.511, 2.408, 1.277], [-6.256, -1.204, 1.277], [-8.341, 2.408, 1.277], [-2.085, 6.019, 1.277], [-4.17, 2.408, 1.277], [-12.511, 0.0, 2.112], [-8.341, 0.0, 2.112], [-10.426, 3.612, 2.112], [-4.17, 0.0, 2.112], [-6.256, 3.612, 2.112], [0.0, 0.0, 2.112], [-2.085, 3.612, 2.112], [-12.511, 0.0, 4.666], [-8.341, 0.0, 4.666], [-10.426, 3.612, 4.666], [-4.17, 0.0, 4.666], [-6.256, 3.612, 4.666], [0.0, 0.0, 4.666], [-2.085, 3.612, 4.666], [-14.596, -1.204, 5.5], [-10.426, -1.204, 5.5], [-12.511, 2.408, 5.5], [-6.256, -1.204, 5.5], [-8.341, 2.408, 5.5], [-2.085, 6.019, 5.5], [-4.17, 2.408, 5.5], [-12.484, 2.391, 8.059], [-8.319, 2.404, 8.076], [0.007, 2.405, 8.069], [-10.404, -1.202, 8.08], [-6.246, -1.208, 8.085], [-4.176, 2.393, 8.073], [-2.117, 5.995, 8.064], [-10.405, 3.608, 8.838], [-12.5, -0.012, 8.841], [-8.321, 0.005, 8.871], [-6.242, 3.614, 8.891], [-0.008, 7.193, 8.74], [-2.094, 3.589, 8.854], [-4.173, 0.003, 8.899], [-10.438, 3.561, 11.409], [-12.52, -0.036, 11.434], [-8.32, 0.009, 11.472], [-6.287, 3.609, 11.456], [-14.6, -3.699, 11.303], [-2.086, 3.558, 11.424], [-4.139, -0.003, 11.472], [-10.427, 1.102, 12.704], [-12.538, -2.487, 12.504], [-8.402, 4.821, 12.593], [-6.205, 1.196, 12.661], [-0.026, 4.789, 12.526], [-2.052, 1.16, 12.562], [-4.212, 4.748, 12.864], [-10.429, -1.064, 15.059], [-10.429, 2.426, 15.352], [-5.756, 6.088, 15.21], [-1.16, 0.817, 15.288], [-5.775, 1.984, 15.47], [-0.55, 4.89, 15.328], [-13.55, -0.844, 17.142], [-3.077, 3.162, 15.535], [-7.927, 3.966, 15.304], [-12.795, 4.173, 15.288], [-3.089, -0.984, 16.767], [-7.061, 0.975, 18.003], [1.138, -1.31, 17.703], [-4.36, 2.538, 18.51], [-10.816, 0.716, 17.712], [-1.553, 4.055, 18.443], [-5.623, -1.984, 18.285], [-8.642, -1.517, 17.624], [-9.244, 3.005, 18.794], [-10.768, -1.23, 19.929], [-1.564, -1.575, 21.398], [-6.707, -0.556, 20.948], [-13.598, -1.928, 20.477], [-2.138, 2.533, 21.039], [-6.765, 2.446, 20.731], [-11.511, -3.987, 21.42]]}, "structure_relaxed_in_r2scan": {"lattice_angstrom": [[0.0, 7.223, 0.0], [-14.596, -3.612, 0.0], [5.713, -3.46, 39.627]], "species": ["In", "In", "In", "In", "In", "In", "In", "In", "In", "In", "S", "S", "In", "In", "In", "In", "In", "In", "In", "S", "S", "S", "S", "S", "S", "S", "Cd", "Cd", "Cd", "Cd", "Cd", "Cd", "Cd", "S", "S", "S", "S", "S", "S", "S", "Cd", "Cd", "Cd", "Cd", "Cd", "Cd", "Cd", "S", "S", "S", "S", "S", "S", "S", "Cd", "Cd", "Cd", "Cd", "Cd", "Cd", "Cd", "S", "S", "S", "S", "S", "S", "S", "Cd", "Cd", "Cd", "Cd", "Cd", "Cd", "Cd", "S", "S", "S", "S", "S", "S", "S", "Cd", "Cd", "Cd", "Cd", "Cd", "Cd", "Cd", "S", "S", "S", "S", "S", "S", "S", "Cd", "Cd", "Cd", "Cd", "Cd", "Cd", "Cd", "S", "S", "S", "S", "S", "S", "S", "Cd", "Cd", "Cd", "Cd", "Cd", "Cd", "Cd", "S", "S", "S", "S", "S", "S", "S", "In", "In", "In", "In", "In", "In", "In", "In", "In", "In", "In", "In", "In", "In", "In", "In", "In", "In", "In", "In", "In", "In", "In", "In", "In", "In", "In", "In", "In", "In", "In", "In", "In"], "cartesian_positions_angstrom": [[-4.554, 1.095, -19.028], [-6.228, 4.348, -21.179], [-8.896, 3.04, -20.255], [-14.986, -2.901, -17.826], [-14.121, 1.174, -18.011], [-9.905, 0.717, -18.093], [-4.034, -0.189, -16.375], [-5.747, 4.415, -16.127], [-8.822, 4.654, -15.99], [-12.08, -2.397, -16.093], [-2.357, 3.163, -15.332], [-14.107, 1.264, -15.342], [-1.935, 5.726, -14.954], [-14.527, -1.309, -14.901], [-4.747, 2.112, -14.766], [-8.347, 2.01, -14.881], [-10.355, -0.345, -14.854], [-11.753, 2.285, -14.812], [-6.801, -0.465, -14.727], [-2.08, 5.988, -12.333], [0.008, 2.399, -12.277], [-4.244, 2.38, -12.216], [-6.331, -1.142, -12.22], [-12.455, 2.439, -12.25], [-8.372, 2.453, -12.237], [-10.424, -1.107, -12.279], [0.009, 7.2, -11.47], [-4.177, -0.043, -11.429], [-2.107, 3.577, -11.49], [-6.305, 3.655, -11.419], [-12.516, 0.034, -11.407], [-10.423, 3.712, -11.419], [-8.388, 0.08, -11.302], [-0.012, 7.219, -8.912], [-2.098, 3.603, -8.922], [-4.153, -0.009, -8.881], [-6.254, 3.631, -8.869], [-12.542, 0.013, -8.863], [-10.438, 3.646, -8.871], [-8.351, 0.029, -8.787], [-4.172, 2.405, -8.056], [-12.52, 2.427, -8.053], [-0.028, 2.397, -8.054], [-2.076, 5.996, -8.051], [-6.243, -1.19, -8.044], [-8.35, 2.46, -8.04], [-10.457, -1.179, -8.037], [-14.596, -1.204, -5.5], [-10.426, -1.204, -5.5], [-12.511, 2.408, -5.5], [-6.256, -1.204, -5.5], [-8.341, 2.408, -5.5], [-2.085, 6.019, -5.5], [-4.17, 2.408, -5.5], [-12.511, 0.0, -4.666], [-8.341, 0.0, -4.666], [-10.426, 3.612, -4.666], [-4.17, 0.0, -4.666], [-6.256, 3.612, -4.666], [0.0, 0.0, -4.666], [-2.085, 3.612, -4.666], [-12.511, 0.0, -2.112], [-8.341, 0.0, -2.112], [-10.426, 3.612, -2.112], [-4.17, 0.0, -2.112], [-6.256, 3.612, -2.112], [0.0, 0.0, -2.112], [-2.085, 3.612, -2.112], [-14.596, -1.204, -1.277], [-10.426, -1.204, -1.277], [-12.511, 2.408, -1.277], [-6.256, -1.204, -1.277], [-8.341, 2.408, -1.277], [-2.085, 6.019, -1.277], [-4.17, 2.408, -1.277], [-14.596, -1.204, 1.277], [-10.426, -1.204, 1.277], [-12.511, 2.408, 1.277], [-6.256, -1.204, 1.277], [-8.341, 2.408, 1.277], [-2.085, 6.019, 1.277], [-4.17, 2.408, 1.277], [-12.511, 0.0, 2.112], [-8.341, 0.0, 2.112], [-10.426, 3.612, 2.112], [-4.17, 0.0, 2.112], [-6.256, 3.612, 2.112], [0.0, 0.0, 2.112], [-2.085, 3.612, 2.112], [-12.511, 0.0, 4.666], [-8.341, 0.0, 4.666], [-10.426, 3.612, 4.666], [-4.17, 0.0, 4.666], [-6.256, 3.612, 4.666], [0.0, 0.0, 4.666], [-2.085, 3.612, 4.666], [-14.596, -1.204, 5.5], [-10.426, -1.204, 5.5], [-12.511, 2.408, 5.5], [-6.256, -1.204, 5.5], [-8.341, 2.408, 5.5], [-2.085, 6.019, 5.5], [-4.17, 2.408, 5.5], [-12.509, 2.38, 8.034], [-8.346, 2.396, 8.047], [-0.036, 2.413, 8.044], [-10.444, -1.203, 8.061], [-6.285, -1.203, 8.058], [-4.218, 2.412, 8.048], [-2.143, 5.999, 8.03], [-10.424, 3.603, 8.85], [-12.538, -0.019, 8.878], [-8.358, 0.002, 8.911], [-6.285, 3.623, 8.929], [-0.028, 7.194, 8.729], [-2.136, 3.6, 8.876], [-4.205, 0.011, 8.885], [-10.506, 3.521, 11.396], [-12.647, -0.079, 11.455], [-8.404, 0.0, 11.483], [-6.398, 3.615, 11.471], [-14.669, -3.721, 11.27], [-2.199, 3.584, 11.433], [-4.183, 0.007, 11.434], [-10.538, 1.044, 12.734], [-12.611, -2.549, 12.44], [-8.52, 4.824, 12.669], [-6.287, 1.197, 12.682], [-0.143, 4.784, 12.57], [-2.1, 1.152, 12.516], [-4.311, 4.797, 12.773], [-10.428, -1.162, 15.132], [-10.481, 2.413, 15.36], [-5.813, 5.946, 15.106], [-1.206, 1.243, 15.25], [-5.636, 1.818, 15.537], [-0.528, 5.081, 15.423], [-13.353, -0.712, 16.98], [-3.104, 3.366, 16.075], [-7.884, 3.755, 15.37], [-12.885, 4.125, 15.2], [-3.128, -0.679, 16.366], [-7.181, 1.029, 18.057], [1.485, -1.269, 17.704], [-4.339, 2.374, 18.776], [-10.517, 0.674, 17.755], [-1.4, 4.05, 18.77], [-5.49, -2.08, 18.164], [-8.537, -1.664, 17.68], [-9.263, 3.051, 19.072], [-10.825, -1.242, 20.026], [-1.462, -1.367, 21.666], [-6.2, -0.405, 20.866], [-13.526, -1.971, 20.868], [-2.133, 2.003, 21.001], [-6.619, 2.658, 20.799], [-11.344, -4.096, 21.574]]}}], "notes_on_the_results": {"notes": ["in cells 1, 2, 3 and 4 the two interfaces together are rich in the semiconductor's anions, as the search could choose among a face's endings and add atoms; a real contact with fewer to draw on could have another barrier", "at electron barriers under 0.18 eV the Fermi level is inside r²SCAN's own conduction band, whose electrons may hold the barrier up", "in 1 of its 4 cells the two crystals have mixed, so the interface isn't abrupt: the barrier there is that of the mixed layer found, and not of the contact's own crystal and face, and the interface energy includes the heat of that reaction, as far as this thin cell and short search let it go", "the search could add or remove atoms at the chemical potentials given, as if from a reservoir, and the interface energy includes what that gained; had the two crystals been their only source, with pure elements left over, the same cells would give 0.42 J/m², or less if those elements reacted in turn", "in cells 1, 2 and 4 the thin contact has sheared, changed its structure or lost its order, as most atoms in its middle have left its crystal's sites, and the interface energy includes what that gained", "the learned potential has this contact's own cell up to 4% from r²SCAN's, so its choice of cells, and the strain energy that the interface energy rests on, are less sure", "the calculated gap is 0.2 to 0.4 eV narrower than the measured one"]}, "run_times": ["structure search with the learned potential PET-MAD, 4 runs (140 to 161 atoms): 524 to 947 s each on 16 vCPUs (AMD EPYC, Intel Xeon).", "r²SCAN relaxation in our DFT code, 4 runs (140 to 161 atoms): 214 to 556 s each on 16 vCPUs (AMD EPYC, Intel Xeon).", "r²SCAN single point in our DFT code (158 atoms): 1,054 s on 16 vCPUs (Intel Xeon).", "r²SCAN single point in our DFT code (140 atoms): 159 s on 60 vCPUs (Intel Xeon).", "r²SCAN single point in our DFT code, 2 runs (157 to 161 atoms): 233 to 287 s each on 16 vCPUs (AMD EPYC)."]}